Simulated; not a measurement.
{"formula": "LaScAu2", "space_group": "P4/mmm", "property": "optical response and colour of a metal", "method": {"name": "r²SCAN", "program": "dft", "known_error": "In our tests on 21 metals, its reflectance near 633 nm missed the measured one by 4 percentage points in the median, but by 19 to 28 in copper, TiN and AuAl₂, and in an earlier test by 38 in VN."}, "notes": ["The spectrum is that of independent particles, without local fields or spin–orbit coupling. The free electrons' damping isn't calculated, but taken as 0.1 eV. The transitions between bands are smeared by 0.1 eV, and their lifetimes, which would smooth peaks and dips, are left out.", "A reflectance is a flat surface's at normal incidence, and the colour is that of its mirror reflection in daylight. They and ε are means over polarisations. The film is free-standing and has that mean ε, and the sunlight is AM1.5G. The sphere is far smaller than the wavelength, and a value for a range is a mean over photon energy.", "r²SCAN puts the filled d bands of Au too high, so any transitions from them begin too low, in a true metal by some tenths of an eV. r²SCAN misplaces the f levels of La, so the transitions from or to them are unreliable.", "The lowest plasmon is taken as the first energy at which ε₁ rises through zero with an ε₂ under 2, or under 5 if that zero is sharp. The strongest peak of energy loss can lie far higher. Over 8 eV ε₁ often grazes zero, so the plasmon can be many eV wide, and another zero could have counted. Its energy hasn't been tested against measurement."], "structure": {"cell": {"a": 3.462, "c": 7.523}, "sites": [["La", "1a", 0, 0, 0], ["Sc", "1b", 0, 0, 0.5], ["Au", "2h", 0.5, 0.5, 0.2966]], "relaxed_in": "r²SCAN", "starting_structure": "a calculated one from the Alexandria database"}, "values": {"unscreened_plasma_energy_of_free_electrons_eV": 4.89, "least_unscreened_plasma_energy_over_polarisations_eV": 3.43, "polarisation_of_plasmon_and_onset": "across c", "lowest_plasmon_eV": 11.57, "interband_onset_eV": null, "reflectance_percent": {"450 nm": 43, "550 nm": 56, "633 nm": 54, "650 nm": 54}, "permittivity_at_633_nm": {"ε1": -2.3, "ε2": 14}, "interband_ε2": {"0.5 eV": 53, "0.75 eV": 46, "1 eV": 32, "1.25 eV": 21, "1.5 eV": 16, "2 eV": 14, "3 eV": 8.3, "5 eV": 7.5}, "plasmonic_quality_−ε1/ε2_at_633_nm": 0.16, "colour_CIELAB": {"L*": 79, "a*": -6, "b*": 10, "C*": 12}, "sunlight_absorbed_by_an_opaque_piece_percent": 39, "daylight_through_a_10_nm_film_percent": 31, "width_of_hyperbolic_range_eV": 0.0, "absorption_of_a_small_sphere_in_water_um2_per_um3": {"400 to 700 nm": 24, "700 to 1350 nm": 6.9}, "mean_interband_ε2_from_800_to_2500_nm": 33}, "ground_state": {"method": "r²SCAN", "program": "dft", "energy_above_hull_meV_per_atom": 42, "magnetic_order": "none"}, "notes_on_the_results": {"notes": ["The free electrons' plasma energy is 4.89 eV (5.5 across c and 3.4 along c). The plasmon is given for light polarised across c, where the crystal conducts best. That polarisation's ε₁ first rises through zero at 1.80 eV, but with an ε₂ of 14 that is too damped to count as a plasmon. The lowest zero that is sharp, or has little loss, is the plasmon at 11.57 eV.", "Up to 8 eV, the mean ε₂ of the transitions between bands has local peaks of 53 at 0.6 eV and 8.8 at 5.4 eV. For light polarised across c, the ε₂ of the transitions between bands is already over 1 at 0.3 eV, the lowest energy that is looked at, so no onset is given. A clear window, in which it stays under 1 just above the plasmon, is looked for only where the plasmon lies under 5 eV.", "At 633 nm, by axis, ε is 0.42 + 16i across c and −7.8 + 11i along c. Depending on the polarisation, it reflects 50% across c and 62% along c, a contrast of 12 points.", "Between 0.5 and 5 eV, a small sphere of it in water absorbs with its most prominent peak at 3.84 eV, where its cross-section for each volume is 47 μm² per μm³ and ε is 0.58 + 5.1i. The sphere's plasmon needs ε₁ near −3.5 and a small ε₂.", "From 5.86 eV to 6.31 eV, ε₁ is negative for one polarisation and positive for another, and that is the widest of several such stretches. But to count as hyperbolic it has to be larger in size than ε₂ in both, and no such range is 0.05 eV wide. Within that stretch it comes nearest at 6.13 eV, where ε is −2.2 + 7.9i across c and 2.6 + 9.4i along c."]}, "run_times": {"this_property": ["r²SCAN single point with independent-particle optics (4 atoms, 648 k-points, 324-point k-mesh for the optics, 76 bands, k·p interpolation between the k-points): 41 s on 4 vCPUs (AMD EPYC)."]}}